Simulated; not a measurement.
{"formula": "C4H12N2O10P2V2", "space_group": "P2_1/c", "property": "surface energy and band edges", "of": {"face": "(0 0 1)", "termination": "half a plane of H, with 2 H at 0.30 Å and VO at 0.57 Å beneath it as cut"}, "method": {"name": "r²SCAN+U+rVV10 (U = 1 eV on V) on a slab, with HSE06 for the band edges that are marked so", "program": "dft", "known_error": "Magnets with a gap are untested, and on ten faces of other crystals ionisation energies were on average 0.8 eV too low in r²SCAN and 0.4 eV off in HSE06, and up to 1.7 and 1.1 too low. No slab in those tests had a U."}, "notes": ["The slab was started in the crystal's magnetic order, and no other was tried at the face.", "The band edges are the crystal's own, and leave out the face's states in the gap.", "Layers, chains or molecules can stay where the learned potential left them, with forces under the limit, so the outer atoms' moves are unsure.", "The moments are sizes, for each element's outermost atoms, however deep those lie. Each is within a sphere whose radius is about 0.4 of its atom's shortest bond, so a change in that bond at the face changes the value by that alone.", "The cut leaves half of one plane on each side, and a face that ends in a whole plane can have very different values.", "The cut breaks 5.5 V–O (1.91 to 2.01 Å) bonds per nm², for the two new faces together.", "The slab is bare and stoichiometric. A learned potential (PET-OMat) chose its cut and starting positions, from which r²SCAN+U+rVV10 relaxed it, with its middle held. A reconstruction may have been missed.", "The remaining notes are on the crystal's structure and ground state.", "r²SCAN+U+rVV10 can choose the wrong magnetic order, or give one to a crystal that really has none.", "A U can give moments to a compound with one d electron that really has none, as it does the metal SrVO₃, and VO₂, whose ions really pair."], "caution": "Some of these results are doubtful; see the notes after them.", "values": {"surface_energy_J_per_m2": 0.66, "ionisation_energy_eV": 5.05, "electron_affinity_eV": 2.8, "ionisation_energy_hse06_eV": 6.07, "electron_affinity_hse06_eV": 2.13, "gap_at_face_eV": 1.9, "empty_surface_states_below_conduction_bottom_eV": 0.35, "tensile_surface_stress_averaged_over_directions_N_per_m": 0.7, "outer_atoms_move_out_from_slab_middle_A": {"H": -0.09}, "moment_within_spheres_of_topmost_atoms_μB": {"V": 0.68}, "their_moment_within_spheres_in_the_crystal_μB": {"V": 0.71}}, "structure": {"cell": {"a": 8.813, "b": 8.188, "c": 8.449, "beta": 111.23}, "sites": [["N", "4e", 0.1388, 0.0695, 0.4745], ["H", "4e", 0.0329, 0.6662, 0.2495], ["H", "4e", 0.0517, 0.7342, 0.0576], ["H", "4e", 0.129, 0.1101, 0.7144], ["H", "4e", 0.1738, 0.5196, 0.9079], ["H", "4e", 0.2252, 0.162, 0.4928], ["H", "4e", 0.2724, 0.5389, 0.2091], ["V", "4e", 0.3398, 0.0374, 0.1758], ["C", "4e", 0.0289, 0.6288, 0.1248], ["C", "4e", 0.15, 0.0065, 0.6439], ["P", "4e", 0.4424, 0.7334, 0.9795], ["O", "4e", 0.1617, 0.1093, 0.1419], ["O", "4e", 0.3215, 0.6501, 0.821], ["O", "4e", 0.3556, 0.6138, 0.5095], ["O", "4e", 0.3981, 0.2173, 0.0425], ["O", "4e", 0.4833, 0.6151, 0.1306]], "relaxed_in": "r²SCAN+U+rVV10 (U = 1 eV on V)", "starting_structure": "a measured one from the Crystallography Open Database", "slab": {"atoms": 192, "thickness_A": 23.6, "surface_cell": {"a": 8.19, "b": 8.81, "gamma": 90.0}}}, "ground_state": {"method": "r²SCAN+U+rVV10", "program": "dft", "energy_above_hull_meV_per_atom": 95, "magnetic_order": "antiferromagnetic", "kind_of_order_is_decided_in_this_method": false}, "notes_on_the_results": {"notes": ["Relaxing moves O atoms by up to 1.3 Å, so the values are of a face that has rearranged, and may no longer end as it was cut.", "In HSE06 the crystal and the slab may have their open shells in different states, so its band edges are less sure.", "In the slab's middle, the orbitals that have a U started from the crystal's own filling. Near its faces they went on from a thinner slab's, which had started from that too. The free atoms were slightly shaken. Some or all of the outer V ions ended in another filling than the crystal's. The outer ions' other fillings weren't searched, and one may lie lower.", "The remaining notes are on the crystal's structure and ground state.", "The magnetic order is undecided, since the lowest states are too close to rank with confidence.", "The gap depends on the order: in r²SCAN+U+rVV10 and on the same k-points, another state, with a net moment of 0.5 μB per formula unit, has a gap that is 0.09 eV narrower."]}, "run_times": {"this_property": ["The learned potential PET-OMat, first guess at the structure, which DFT may not use (64 atoms): 20 s on 4 vCPUs (AMD EPYC).", "The learned potential PET-OMat, screening and relaxations of candidate slabs, 6 runs: from 9 s (at most 96 atoms) to 45 min (at most 200 atoms, 12 faces) on 16 vCPUs, summing to 58 min.", "r²SCAN+U+rVV10 relaxation in a fixed cell, 6 runs (spin-polarised): from 1.8 min (128 atoms, 4 k-points, cell with vacuum, 8 steps) to 8.0 min (192 atoms, 4 k-points, cell with vacuum, 8 steps) on 16 vCPUs, summing to 27 min.", "r²SCAN+U+rVV10 single point, 8 runs (spin-polarised): from 32 s (64 atoms, 36 k-points) to 4.9 min (192 atoms, 6 k-points, cell with vacuum) on 16 vCPUs, summing to 18 min.", "r²SCAN+U+rVV10 single point with band energies, 3 runs (spin-polarised): from 19 s (64 atoms, 20 k-points, bands at 1 k-point) to 13 min (192 atoms, 9 k-points, bands at 20 k-points, cell with vacuum) on 16 vCPUs, summing to 22 min.", "HSE06 single point with band energies (64 atoms, 20 k-points, bands at 2 k-points, spin-polarised): 3.8 min on 32 vCPUs (Intel Xeon).", "HSE06 single point, 2 runs (128 atoms, 4 k-points, spin-polarised, cell with vacuum): 2.1 to 2.3 h each on 32 vCPUs (Intel Xeon).", "r²SCAN+U+rVV10 single point, with its SCF unconverged, 2 runs (192 atoms, 9 k-points, spin-polarised, cell with vacuum): 30 to 59 min each on 32 vCPUs.", "r²SCAN+U+rVV10 single point, out of memory (192 atoms, 9 k-points, spin-polarised, cell with vacuum): 14 s on 32 vCPUs (Intel Xeon).", "Together these used 225 vCPU-hours.", "These runs were for 3 cuts of its faces together."]}}